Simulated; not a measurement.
{"formula": "Y3ScS6", "space_group": "P2_1/m", "property": "electric field gradients and quadrupole couplings", "method": {"name": "r²SCAN", "program": "dft", "known_error": "In our tests on 74 crystals, 83 quadrupole couplings of various elements lay typically 10% from the measured ones, and within 25% four times in five, though small ones can be far off."}, "notes": ["The gradients are for atoms at rest. Vzz is the tensor's principal value of largest size. A coupling is the size of eQVzz/h, for the isotope's tabulated quadrupole moment Q (Stone, IAEA, INDC(NDS)-0833, 2021). A site's number counts its element's sites in the structure's order.", "The remaining notes are on the crystal's structure and ground state.", "The gap in r²SCAN is typically 20 to 30% too narrow, by our tests."], "structure": {"cell": {"a": 10.799, "b": 3.874, "c": 11.169, "beta": 108.26}, "sites": [["Y", "2e", 0.0471, 0.25, 0.1974], ["Y", "2e", 0.4388, 0.25, 0.3343], ["Y", "2e", 0.6845, 0.25, 0.0089], ["Sc", "2e", 0.1538, 0.25, 0.5825], ["S", "2e", 0.1107, 0.25, 0.9585], ["S", "2e", 0.3858, 0.25, 0.56], ["S", "2e", 0.4787, 0.25, 0.1131], ["S", "2e", 0.7447, 0.25, 0.7752], ["S", "2e", 0.8099, 0.25, 0.2633], ["S", "2e", 0.92, 0.25, 0.5908]], "relaxed_in": "r²SCAN", "starting_structure": "a guess, made by putting other elements into another crystal's structure, and relaxing or resizing it with learned potentials"}, "values": {"sites": {"Y1": {"Vzz_1e21_V_per_m2": 2.28, "asymmetry": 0.51}, "Y2": {"Vzz_1e21_V_per_m2": -3.18, "asymmetry": 0.24}, "Y3": {"Vzz_1e21_V_per_m2": -3.87, "asymmetry": 0.17}, "Sc": {"Vzz_1e21_V_per_m2": 1.33, "asymmetry": 0.73, "Vzz_axis": "at 53° to its shortest bond (to S)", "isotope": "45Sc", "quadrupole_coupling_size_MHz": 7.1, "highest_NQR_line_MHz": 1.44}, "S1": {"Vzz_1e21_V_per_m2": -2.58, "asymmetry": 0.17, "isotope": "33S", "quadrupole_coupling_size_MHz": 4.33, "highest_NQR_line_MHz": 2.18}, "S2": {"Vzz_1e21_V_per_m2": 1.81, "asymmetry": 0.56, "isotope": "33S", "quadrupole_coupling_size_MHz": 3.04, "highest_NQR_line_MHz": 1.6}, "S3": {"Vzz_1e21_V_per_m2": 1.42, "asymmetry": 0.22, "isotope": "33S", "quadrupole_coupling_size_MHz": 2.39, "highest_NQR_line_MHz": 1.2}, "S4": {"Vzz_1e21_V_per_m2": -2.63, "asymmetry": 0.15, "isotope": "33S", "quadrupole_coupling_size_MHz": 4.41, "highest_NQR_line_MHz": 2.21}, "S5": {"Vzz_1e21_V_per_m2": 1.25, "asymmetry": 0.55, "isotope": "33S", "quadrupole_coupling_size_MHz": 2.1, "highest_NQR_line_MHz": 1.1}, "S6": {"Vzz_1e21_V_per_m2": -3.36, "asymmetry": 0.25, "isotope": "33S", "quadrupole_coupling_size_MHz": 5.65, "highest_NQR_line_MHz": 2.85}}}, "ground_state": {"method": "r²SCAN", "program": "dft", "energy_above_hull_meV_per_atom": 12, "magnetic_order": "none"}, "run_times": {"this_property": ["r²SCAN single point with electric field gradients (20 atoms, 90 k-points): 8 s on 16 vCPUs (AMD EPYC)."]}}